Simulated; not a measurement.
{"material": "amorphous Zn₀.₆Zr₀.₄O₁.₄ on 4H-SiC", "family": "amorphous insulators on GaN and silicon carbide", "design": {"channel": "4H-SiC", "host": "Zn", "guest": "Zr", "share": 0.4, "nitrogen": 0}, "what": "one cell of amorphous Zn₀.₆Zr₀.₄O₁.₄", "formula": "Zn30Zr20O70", "method": "Quenched from the melt with the learned potential PET-MAD, which also gave the vibrations, and relaxed with its cell in r²SCAN (our DFT code). The gap with vibrations is from one snapshot, so its difference from the gap at rest is noisy. A gap is at Γ. It passes over one filled level for every 20 anions, and up to as many empty ones that are spread over fewer than ten atoms. The optical permittivity is from r²SCAN in VASP.", "check_against_measurements": {"summary": "Barriers for holes were compared with 18 photoemission values from three groups, mostly of simple oxides on GaN. A change of insulator within one group's values was 0.63 eV off, against 1.03 eV for predicting no change, but among the metal oxides alone it was hardly better than predicting no change. Barriers for electrons failed the same check (1.6 eV off, no better than no change), and oxynitrides, the interface's own dipole and the other properties are unchecked.", "properties": {"barrier for holes": {"bar": "missed, with an error in a change of 0.63 eV, where 0.5 was allowed and predicting no change gives 1.03", "least_change_taken_as_resolved": "0.65 eV"}}, "failed": {"barrier for electrons": "an error in a change of 1.63 eV, against a bar of 0.50 and 1.60 for predicting no change"}}, "known_limit": "Against 12 measured cases on GaN and SiC, ten of this method's conduction edges were within about 0.8 eV, as often high as low. MgO's was about 3 eV too low, and that of an oxide of Al and Ti 1.5 eV too high. So a change in the barrier for electrons between insulators was no better than predicting none.", "caveats": ["By our own rule, a cell is partly crystallised if its cations' strongest Bragg peak is over half a perfect crystal's. Glassy ones have 0.15 to 0.4 of it, and some lie between.", "The hybrid's gaps of these glasses can miss those of real films by about 2 eV either way. Silica's is 9.9 eV against a measured 8.9 (Afanas'ev and Stesmans, 2000), and MgO's barriers on GaN are 2.3 eV for holes and 0.1 for electrons, against a measured 1.2 and 2.8 (Supardan and colleagues, 2019)."], "quench_ps": 15.3, "partly_crystallised": false, "density_g_cm3": 5.365, "optical_permittivity_zz": 4.162, "gap_ev": {"r2scan": 3.006, "hse06": 4.192, "dielectric_dependent_pbe0": 4.835, "dielectric_dependent_pbe0_with_vibrations": 4.715}, "cations": {"Zn": {"anions_around": 4.067, "median_bond_angstrom": 1.999}, "Zr": {"anions_around": 6.4, "median_bond_angstrom": 2.13}}, "largest_force_left_ev_angstrom": 0.059, "structure_from_learned_potential": {"lattice_angstrom": [[11.495, 0.0, 0.0], [0.0, 11.495, 0.0], [0.0, 0.0, 11.495]], "sites_fractional": [["O", 0.9114, 0.0377, 0.0795], ["O", 0.2696, 0.3614, 0.1022], ["O", 0.986, 0.8169, 0.5297], ["O", 0.4583, 0.2272, 0.9726], ["O", 0.8926, 0.2053, 0.2183], ["O", 0.5129, 0.9092, 0.391], ["O", 0.0764, 0.5129, 0.8669], ["Zr", 0.1313, 0.748, 0.1281], ["Zr", 0.0466, 0.9077, 0.6739], ["Zr", 0.9456, 0.5032, 0.9711], ["O", 0.8192, 0.5742, 0.6795], ["O", 0.9082, 0.9188, 0.8181], ["O", 0.3206, 0.7679, 0.5309], ["O", 0.8117, 0.2091, 0.4759], ["Zn", 0.5643, 0.4861, 0.5932], ["O", 0.7293, 0.0775, 0.7579], ["Zn", 0.4061, 0.7155, 0.2079], ["Zn", 0.2279, 0.4579, 0.8379], ["Zr", 0.9597, 0.622, 0.5781], ["Zr", 0.6345, 0.8189, 0.2944], ["O", 0.4417, 0.0424, 0.1786], ["Zr", 0.52, 0.0878, 0.3361], ["Zr", 0.7125, 0.9092, 0.8255], ["Zn", 0.1142, 0.4694, 0.4423], ["Zr", 0.4913, 0.6073, 0.8222], ["Zr", 0.0375, 0.9925, 0.9695], ["Zn", 0.428, 0.413, 0.3375], ["O", 0.7072, 0.1495, 0.0104], ["O", 0.6243, 0.3516, 0.528], ["Zn", 0.9723, 0.3286, 0.2885], ["Zn", 0.5663, 0.8983, 0.5502], ["Zn", 0.7658, 0.4389, 0.7773], ["O", 0.0486, 0.7234, 0.7166], ["O", 0.3222, 0.0863, 0.7698], ["Zr", 0.9123, 0.825, 0.3709], ["Zr", 0.8954, 0.591, 0.245], ["Zn", 0.9672, 0.7413, 0.8648], ["O", 0.7473, 0.8673, 0.9935], ["O", 0.0993, 0.9322, 0.1367], ["O", 0.08, 0.8128, 0.964], ["Zr", 0.2499, 0.2131, 0.4007], ["O", 0.249, 0.3952, 0.3698], ["Zn", 0.1435, 0.2883, 0.0132], ["O", 0.1896, 0.1008, 0.2752], ["O", 0.2725, 0.2714, 0.5808], ["Zn", 0.7759, 0.9733, 0.5475], ["O", 0.2173, 0.8693, 0.7178], ["O", 0.6354, 0.733, 0.841], ["O", 0.5919, 0.459, 0.7702], ["Zr", 0.6719, 0.2118, 0.6175], ["Zn", 0.4835, 0.3442, 0.8455], ["O", 0.273, 0.6115, 0.146], ["Zn", 0.3152, 0.1517, 0.9273], ["Zn", 0.7453, 0.0018, 0.0948], ["O", 0.0336, 0.7423, 0.2705], ["O", 0.3779, 0.0908, 0.4686], ["O", 0.0001, 0.3559, 0.0702], ["O", 0.5203, 0.6798, 0.3253], ["Zn", 0.7017, 0.6885, 0.6765], ["O", 0.1568, 0.0324, 0.5625], ["O", 0.2093, 0.2852, 0.8477], ["Zn", 0.0181, 0.0696, 0.2228], ["Zn", 0.0175, 0.0914, 0.4748], ["O", 0.6756, 0.9933, 0.2458], ["O", 0.5438, 0.6483, 0.6302], ["O", 0.142, 0.6032, 0.5442], ["O", 0.4455, 0.9434, 0.6522], ["Zn", 0.9285, 0.3048, 0.5452], ["Zn", 0.3925, 0.5088, 0.0658], ["O", 0.0407, 0.4794, 0.2873], ["O", 0.638, 0.2108, 0.3066], ["O", 0.8063, 0.2855, 0.7058], ["O", 0.8863, 0.6444, 0.4191], ["O", 0.4987, 0.4308, 0.1841], ["Zr", 0.6936, 0.6963, 0.0152], ["O", 0.0225, 0.2346, 0.6668], ["O", 0.3691, 0.7339, 0.808], ["Zn", 0.3056, 0.9378, 0.5302], ["O", 0.2869, 0.8319, 0.1907], ["Zr", 0.1809, 0.1811, 0.7065], ["O", 0.5439, 0.6005, 0.9936], ["O", 0.0653, 0.2438, 0.4149], ["Zr", 0.8581, 0.2355, 0.0397], ["O", 0.7928, 0.441, 0.2915], ["O", 0.4336, 0.4978, 0.4786], ["O", 0.932, 0.0036, 0.354], ["Zr", 0.3697, 0.9112, 0.8087], ["O", 0.7011, 0.8564, 0.6553], ["Zn", 0.3104, 0.4338, 0.5698], ["O", 0.77, 0.5593, 0.1075], ["O", 0.6264, 0.07, 0.5209], ["Zn", 0.1897, 0.4662, 0.2056], ["O", 0.7961, 0.7505, 0.2331], ["Zn", 0.7173, 0.3341, 0.3897], ["O", 0.8155, 0.3805, 0.9334], ["O", 0.3136, 0.5357, 0.7019], ["O", 0.4025, 0.2386, 0.3017], ["O", 0.3851, 0.4733, 0.9011], ["O", 0.9577, 0.1691, 0.9161], ["O", 0.5468, 0.967, 0.8845], ["O", 0.9783, 0.4552, 0.5394], ["Zn", 0.5873, 0.1371, 0.8934], ["Zn", 0.4986, 0.9338, 0.0508], ["Zn", 0.4196, 0.2751, 0.1328], ["Zn", 0.4481, 0.6717, 0.4775], ["O", 0.5308, 0.2165, 0.7325], ["Zn", 0.6566, 0.4674, 0.1863], ["O", 0.3359, 0.9551, 0.9798], ["O", 0.7467, 0.8538, 0.4319], ["Zr", 0.2677, 0.0009, 0.1482], ["O", 0.0811, 0.048, 0.7902], ["O", 0.1739, 0.1123, 0.0229], ["Zr", 0.9037, 0.1365, 0.7555], ["Zr", 0.2342, 0.6926, 0.6636], ["Zn", 0.7857, 0.1151, 0.3236], ["O", 0.0098, 0.6093, 0.0995], ["O", 0.5617, 0.7969, 0.1245], ["Zn", 0.4319, 0.118, 0.6328], ["O", 0.9196, 0.0292, 0.6071], ["O", 0.845, 0.6475, 0.9167]]}, "structure_after_r2scan": {"lattice_angstrom": [[11.309, 0.005, -0.014], [0.005, 11.562, 0.109], [-0.014, 0.109, 11.613]], "sites_fractional": [["O", 0.9104, 0.0385, 0.0794], ["O", 0.2695, 0.3627, 0.0994], ["O", 0.9866, 0.8181, 0.5327], ["O", 0.4582, 0.2271, 0.9713], ["O", 0.8911, 0.2048, 0.2164], ["O", 0.5127, 0.9103, 0.3919], ["O", 0.0726, 0.5107, 0.8727], ["Zr", 0.1321, 0.7483, 0.1288], ["Zr", 0.0441, 0.9075, 0.6766], ["Zr", 0.9415, 0.5034, 0.9776], ["O", 0.8184, 0.5709, 0.6778], ["O", 0.9084, 0.9137, 0.8181], ["O", 0.3252, 0.7726, 0.5325], ["O", 0.8146, 0.2132, 0.4777], ["Zn", 0.5643, 0.4861, 0.5939], ["O", 0.7275, 0.0761, 0.7605], ["Zn", 0.4084, 0.7139, 0.2052], ["Zn", 0.2252, 0.4576, 0.8371], ["Zr", 0.9616, 0.6208, 0.58], ["Zr", 0.6348, 0.8202, 0.2953], ["O", 0.4422, 0.0435, 0.1765], ["Zr", 0.5193, 0.0877, 0.3348], ["Zr", 0.7133, 0.9078, 0.8236], ["Zn", 0.1222, 0.4801, 0.438], ["Zr", 0.4892, 0.6058, 0.8202], ["Zr", 0.037, 0.9922, 0.9693], ["Zn", 0.427, 0.4134, 0.3387], ["O", 0.7034, 0.1479, 0.0104], ["O", 0.6193, 0.3521, 0.5255], ["Zn", 0.9761, 0.329, 0.2778], ["Zn", 0.5633, 0.8971, 0.5507], ["Zn", 0.7662, 0.4362, 0.7784], ["O", 0.0505, 0.72, 0.7171], ["O", 0.3219, 0.0851, 0.7716], ["Zr", 0.9156, 0.8238, 0.3735], ["Zr", 0.8959, 0.5943, 0.248], ["Zn", 0.9723, 0.7368, 0.8663], ["O", 0.7459, 0.8661, 0.9927], ["O", 0.0969, 0.9306, 0.1362], ["O", 0.0821, 0.8139, 0.9644], ["Zr", 0.2496, 0.2129, 0.3988], ["O", 0.2491, 0.3935, 0.3634], ["Zn", 0.144, 0.2893, 0.0104], ["O", 0.1896, 0.0971, 0.2767], ["O", 0.2732, 0.2714, 0.578], ["Zn", 0.776, 0.97, 0.5458], ["O", 0.2173, 0.8702, 0.7153], ["O", 0.6346, 0.7317, 0.8399], ["O", 0.5897, 0.4579, 0.7695], ["Zr", 0.6724, 0.2132, 0.6139], ["Zn", 0.482, 0.3435, 0.8457], ["O", 0.2739, 0.6123, 0.1452], ["Zn", 0.315, 0.1496, 0.9267], ["Zn", 0.7427, 0.998, 0.0933], ["O", 0.0359, 0.7411, 0.2723], ["O", 0.3788, 0.0918, 0.4696], ["O", 0.0001, 0.354, 0.0747], ["O", 0.5217, 0.6811, 0.327], ["Zn", 0.703, 0.6891, 0.6785], ["O", 0.1564, 0.0352, 0.5652], ["O", 0.2085, 0.2845, 0.8447], ["Zn", 0.017, 0.0671, 0.2218], ["Zn", 0.0159, 0.09, 0.4746], ["O", 0.6756, 0.9929, 0.245], ["O", 0.5432, 0.647, 0.6311], ["O", 0.1467, 0.6104, 0.5398], ["O", 0.4468, 0.9447, 0.6562], ["Zn", 0.9391, 0.3075, 0.5342], ["Zn", 0.3923, 0.5094, 0.0636], ["O", 0.0412, 0.4806, 0.2881], ["O", 0.6395, 0.2097, 0.3099], ["O", 0.8021, 0.2849, 0.7089], ["O", 0.8894, 0.6439, 0.4216], ["O", 0.4975, 0.4311, 0.1861], ["Zr", 0.6904, 0.6962, 0.0131], ["O", 0.0211, 0.2347, 0.664], ["O", 0.3669, 0.7332, 0.8078], ["Zn", 0.3051, 0.9403, 0.5329], ["O", 0.2885, 0.8321, 0.1909], ["Zr", 0.1814, 0.1815, 0.7054], ["O", 0.539, 0.6023, 0.9932], ["O", 0.0642, 0.242, 0.4104], ["Zr", 0.8547, 0.2327, 0.0393], ["O", 0.7923, 0.4443, 0.2937], ["O", 0.4305, 0.4986, 0.4782], ["O", 0.9312, 0.0035, 0.3552], ["Zr", 0.37, 0.9106, 0.8112], ["O", 0.7011, 0.8556, 0.6564], ["Zn", 0.312, 0.4322, 0.5762], ["O", 0.7704, 0.5633, 0.1093], ["O", 0.6293, 0.0696, 0.5219], ["Zn", 0.1907, 0.466, 0.2028], ["O", 0.7979, 0.7525, 0.2379], ["Zn", 0.7172, 0.335, 0.39], ["O", 0.8124, 0.3806, 0.9369], ["O", 0.3137, 0.5361, 0.7029], ["O", 0.402, 0.2364, 0.2985], ["O", 0.3844, 0.473, 0.9011], ["O", 0.9534, 0.168, 0.9144], ["O", 0.5462, 0.9661, 0.8854], ["O", 0.9915, 0.456, 0.5452], ["Zn", 0.5881, 0.1365, 0.8874], ["Zn", 0.498, 0.9345, 0.0511], ["Zn", 0.4211, 0.2762, 0.1307], ["Zn", 0.4472, 0.6708, 0.4763], ["O", 0.5299, 0.218, 0.7299], ["Zn", 0.6561, 0.4711, 0.189], ["O", 0.3327, 0.9551, 0.9797], ["O", 0.7476, 0.8512, 0.4331], ["Zr", 0.2669, 0.0007, 0.1493], ["O", 0.0797, 0.0484, 0.7901], ["O", 0.1724, 0.1131, 0.0235], ["Zr", 0.9027, 0.1381, 0.7547], ["Zr", 0.2364, 0.6955, 0.6623], ["Zn", 0.7873, 0.1156, 0.3252], ["O", 0.0091, 0.6107, 0.1015], ["O", 0.5608, 0.796, 0.1251], ["Zn", 0.4325, 0.1174, 0.6338], ["O", 0.918, 0.0298, 0.6087], ["O", 0.8441, 0.646, 0.9158]]}, "run_times": ["r²SCAN and HSE06 on the channel's crystal in our DFT code (8 atoms): 8 s on 16 vCPUs (Intel Xeon).", "melt, quench and vibrations of the glass with PET-MAD, 6 runs (120 atoms): 1,782 to 2,508 s each on 4 vCPUs (AMD EPYC).", "r²SCAN relaxation of the glass in our DFT code, 6 runs (120 atoms): 256 to 1,045 s each on 16 vCPUs (Intel Xeon).", "levels of the glass in our DFT code, once with HSE06 and twice with dielectric-dependent PBE0, 6 runs (120 atoms): 547 to 1,359 s each on 16 vCPUs (Intel Xeon).", "melt and quench of the insulator on the channel with PET-MAD, 10 runs (288 atoms): 636 to 2,735 s each on 16 vCPUs (AMD EPYC, Intel Xeon).", "r²SCAN relaxation of the stack in our DFT code, 10 runs (384 atoms): 266 to 591 s each on 16 vCPUs (Intel Xeon)."]}